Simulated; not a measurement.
{"formula": "Zn2Sn3O8", "space_group": "P6_3mc", "property": "relaxed structure and formation energy", "method": {"name": "r²SCAN", "program": "dft", "known_error": "On oxides and halides in our tests, it missed measured formation enthalpies by 0.07 eV per atom and volumes by 1% on average. Its competing phases and elements may have used any of our builds. Put on one zero, their energies agreed within 0.13 meV per atom in nine of ten, but about one magnetic run in fifty ended in another state."}, "notes": ["A learned potential took the relaxation's first steps, and DFT finished it. No distortion of lower symmetry was looked for, except any that an order of spins or orbitals brings, so the crystal may be unstable against one.", "The values with spin–orbit coupling rest on a further run, with no atom moved. All the others leave it out.", "The hull is built from a list of measured and predicted phases of these elements, in the same method. Most of those were relaxed by a learned potential and then loosely by DFT, which in a few left the potential's cell as it was.", "A label such as Zn1 counts that element's sites, in the structure's order.", "The formation energy is relative to hcp Zn, grey Sn and O₂ molecules.", "The relaxed crystal is itself among the listed phases, one from the Materials Project.", "The gap of an oxide of Zn, Cd, In or tetravalent Sn in r²SCAN is often half the real one."], "caution": "Some of these results are doubtful; see the notes after them.", "values": {"formation_energy_eV_per_atom": -1.713, "energy_above_hull_meV_per_atom": 84, "cohesive_energy_eV_per_atom": 4.44, "band_gap_eV": 2.09, "gap_is_direct": false, "least_direct_gap_eV": 2.12, "density_g_per_cm3": 6.49, "volume_Å3_per_atom": 12.11, "magnetic_order": "none", "formation_energy_with_spin_orbit_eV_per_atom": -1.708, "band_gap_with_spin_orbit_eV": 2.09, "least_direct_gap_with_spin_orbit_eV": 2.12, "dimensions_of_bonding": 3, "is_polar": true, "nearest_neighbours_Å": {"Zn–O": 2.0, "Sn–O": 2.04}, "neighbours": {"Zn1": "4 O (3 at 2.00 and 1 at 2.06 Å) [ZnO₄, with angles of 100 and 117°]", "Zn2": "6 O (3 at 2.03 and 3 at 2.28 Å) [ZnO₆ octahedron, uneven bonds, angles 77 to 101°]", "Sn": "6 O at 2.04 to 2.14 Å [SnO₆ octahedron, angles 83 to 99°]", "O1": "3 Sn at 2.07 Å", "O2": "1 Zn at 2.06 Å and 3 Sn at 2.14 Å", "O3": "1 Zn at 2.03 Å and 2 Sn at 2.04 Å", "O4": "2 Zn at 2.00 and 2.28 Å and 2 Sn at 2.09 Å"}, "shortest_distances_of_other_pairs_Å": {"Sn–Sn": 3.08, "Zn–Sn": 3.31, "Zn–Zn": 3.4}, "lowest_mixture_of_other_formulas": [{"formula": "SnO2", "space_group": "P4_2/mnm", "share_of_atoms": 0.692, "formation_energy_eV_per_atom": -1.869, "structure_is_from": "the Materials Project"}, {"formula": "ZnO", "space_group": "P6_3mc", "share_of_atoms": 0.308, "formation_energy_eV_per_atom": -1.636, "structure_is_from": "the Materials Project"}], "energy_above_that_mixture_meV_per_atom": 84}, "structure": {"cell": {"a": 6.249, "c": 9.31}, "sites": [["Zn", "2b", "1/3", "2/3", 0], ["Zn", "2b", "1/3", "2/3", 0.3648], ["Sn", "6c", 0.1641, 0.8359, 0.6609], ["O", "2a", 0, 0, 0.0473], ["O", "2b", "1/3", "2/3", 0.7789], ["O", "6c", 0.1661, 0.8339, 0.267], ["O", "6c", 0.484, 0.516, 0.5357]], "relaxed_in": "r²SCAN", "before_relaxation": {"source": "a calculated one from the Materials Project", "space_group": "P6_3mc", "cell": {"a": 6.335, "c": 9.506}, "sites": [["Zn", "2b", "1/3", "2/3", 0], ["Zn", "2b", "1/3", "2/3", 0.3644], ["Sn", "6c", 0.1641, 0.8359, 0.6599], ["O", "2a", 0, 0, 0.0465], ["O", "2b", "1/3", "2/3", 0.7778], ["O", "6c", 0.1665, 0.8335, 0.265], ["O", "6c", 0.4836, 0.5164, 0.5341]]}}, "notes_on_the_results": {"notes": ["Through its 4 O, Zn1 shares corners with 3 Zn (Zn–O–Zn 126°) and 9 Sn. Through its 6 O, Zn2 shares edges with 3 Sn, and corners with 3 Zn (Zn–O–Zn 126°) and 6 Sn. Through its 6 O, Sn shares edges with 1 Zn and 4 Sn, and corners with 5 Zn.", "Learned potentials relaxed some other structures of this formula and put them higher, and DFT didn't calculate them, so one may still be lower. The nearest is in space group C2/m, and is estimated to lie about 25 meV per atom higher.", "No moments survive from a start with parallel spins.", "The band gap is indirect, from M to Γ. The least direct gap lies at Γ."]}, "run_times": {"relaxation_and_ground_state": ["The learned potential PET-MAD, first guess at the structure, which DFT may not use (26 atoms): 16 s on 4 vCPUs (AMD EPYC).", "r²SCAN single point, 3 runs (26 atoms): from 24 s (48 k-points, spin-polarised) to 49 s (144 k-points) on 4 vCPUs (AMD EPYC), summing to 1.7 min.", "r²SCAN relaxation (26 atoms, 48 k-points, 5 steps): 13 s on 16 vCPUs (AMD EPYC).", "r²SCAN single point with band energies, 2 runs (26 atoms, 48 k-points): 15 s (bands at 48 k-points) and 26 s (bands at 33 k-points) on 16 vCPUs (AMD EPYC).", "r²SCAN+SOC single point with band energies (26 atoms, 48 k-points, bands at 8 k-points): 30 s on 16 vCPUs (AMD EPYC).", "Together these used 30 vCPU-minutes."]}}